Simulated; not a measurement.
{"series": "Dopants on 6.25% of the Se sites of ZnSe (1.4×10²¹ cm⁻³)", "what_changes": "the dopant", "about": "These values are gathered from the members' own records, and the series may have further members that aren't given here. A pair of members is compared in the methods that have both. The methods disagree on it if two put it in opposite orders, each by more than any stated margin, and it's otherwise too close to tell if one is within that margin. Signs are counted likewise. A percentage is null where the mean size is within the margin. Agreement between methods doesn't show that they're right.", "quantities": [{"quantity": "free electrons for each dopant, with holes negative", "methods_and_checks": ["Plane-wave PAW calculations in VASP 6.6.1 (our patched build) of ordered supercells with the undoped lattice, on r²SCAN's structures (with rVV10 in a layered host), with no spin–orbit coupling. Our own script unfolds their bands onto the host's."], "agreement": {"margin": 0.15, "all methods": {"on_each_pair's_order": {"agree": 9, "disagree": 0, "too_close_to_tell": 6}}, "r²SCAN against HSE06": {"on_each_pair's_order": {"agree": 9, "disagree": 0, "too_close_to_tell": 6}, "mean_difference": 0.0, "mean_absolute_difference_as_percent_of_the_mean_size": 0.0}, "TASK against HSE06": {"on_each_pair's_order": {"agree": 9, "disagree": 0, "too_close_to_tell": 6}, "mean_difference": 0.0, "mean_absolute_difference_as_percent_of_the_mean_size": 0.0}, "LAK against HSE06": {"on_each_pair's_order": {"agree": 9, "disagree": 0, "too_close_to_tell": 6}, "mean_difference": 0.0, "mean_absolute_difference_as_percent_of_the_mean_size": 0.0}}}, {"quantity": "the change in the gap between the host's band edges, at the undoped lattice, in eV", "methods_and_checks": ["Plane-wave PAW calculations in VASP 6.6.1 (our patched build) of ordered supercells with the undoped lattice, on r²SCAN's structures (with rVV10 in a layered host), with no spin–orbit coupling. Our own script unfolds their bands onto the host's. None of these functionals has the carriers' dynamical screening, which narrows a real doped crystal's gap, and only the hybrid has part of their exchange. The gap's narrowing by carriers missed our check: for Si in β-Ga₂O₃ and Zn in GaAs, HSE06 gave only about 12% of that inferred from measurements, and the meta-GGAs about 5%. For 11 isovalent dopants in tetrahedral hosts and In₂O₃, HSE06's change of gap, with the lattice free, always had the measured sign, and a median error of 0.02 eV, or 18% (15 to 34% in the meta-GGAs). It missed our check on the differences between one host's dopants. The array's shape matters. For 147 dopants in two shapes of cell, scaled to one concentration, r²SCAN's change of gap differed by a median of 0.012 eV (28% of it), and for one in ten by over 0.04 eV, or more than its own size. The edges are the host's own, at Γ and at Γ, and each is the mean of any states that the dopant splits, at one k-point of the cell. Its own states, a split-off one or another valley may lie further into the gap."], "agreement": {"margin": 0.01, "all methods": {"on_each_pair's_order": {"agree": 13, "disagree": 0, "too_close_to_tell": 2}}, "r²SCAN against HSE06": {"on_each_pair's_order": {"agree": 13, "disagree": 0, "too_close_to_tell": 2}, "mean_difference": 0.0612, "mean_absolute_difference_as_percent_of_the_mean_size": 46.4}, "TASK against HSE06": {"on_each_pair's_order": {"agree": 14, "disagree": 0, "too_close_to_tell": 1}, "mean_difference": 0.0217, "mean_absolute_difference_as_percent_of_the_mean_size": 26.3}, "LAK against HSE06": {"on_each_pair's_order": {"agree": 13, "disagree": 0, "too_close_to_tell": 2}, "mean_difference": 0.0435, "mean_absolute_difference_as_percent_of_the_mean_size": 40.3}}}, {"quantity": "the change in the gap once the lattice is free, in eV", "methods_and_checks": ["Plane-wave PAW calculations in VASP 6.6.1 (our patched build) of ordered supercells with the undoped lattice, on r²SCAN's structures (with rVV10 in a layered host), with no spin–orbit coupling. Our own script unfolds their bands onto the host's. None of these functionals has the carriers' dynamical screening, which narrows a real doped crystal's gap, and only the hybrid has part of their exchange. The gap's narrowing by carriers missed our check: for Si in β-Ga₂O₃ and Zn in GaAs, HSE06 gave only about 12% of that inferred from measurements, and the meta-GGAs about 5%. For 11 isovalent dopants in tetrahedral hosts and In₂O₃, HSE06's change of gap, with the lattice free, always had the measured sign, and a median error of 0.02 eV, or 18% (15 to 34% in the meta-GGAs). It missed our check on the differences between one host's dopants. The array's shape matters. For 147 dopants in two shapes of cell, scaled to one concentration, r²SCAN's change of gap differed by a median of 0.012 eV (28% of it), and for one in ten by over 0.04 eV, or more than its own size. The edges are the host's own, at Γ and at Γ, and each is the mean of any states that the dopant splits, at one k-point of the cell. Its own states, a split-off one or another valley may lie further into the gap. To that is added the undoped host's change of gap, in r²SCAN, under the strain that would free the doped cell."], "agreement": {"margin": 0.01, "all methods": {"on_each_pair's_order": {"agree": 6, "disagree": 5, "too_close_to_tell": 4}}, "r²SCAN against HSE06": {"on_each_pair's_order": {"agree": 9, "disagree": 2, "too_close_to_tell": 4}, "mean_difference": 0.0608, "mean_absolute_difference_as_percent_of_the_mean_size": 41.3}, "TASK against HSE06": {"on_each_pair's_order": {"agree": 8, "disagree": 0, "too_close_to_tell": 7}, "mean_difference": 0.0215, "mean_absolute_difference_as_percent_of_the_mean_size": 23.6}, "LAK against HSE06": {"on_each_pair's_order": {"agree": 6, "disagree": 4, "too_close_to_tell": 5}, "mean_difference": 0.0432, "mean_absolute_difference_as_percent_of_the_mean_size": 36.1}}}, {"quantity": "the Fermi level's depth into the valence band, in eV", "methods_and_checks": ["Plane-wave PAW calculations in VASP 6.6.1 (our patched build) of ordered supercells with the undoped lattice, on r²SCAN's structures (with rVV10 in a layered host), with no spin–orbit coupling. Our own script unfolds their bands onto the host's. The rise of the absorption edge, or of the Fermi level over the valence edge, missed our check: for 10 donors in oxides and GaN, HSE06's was always above the measured one, by a median of 0.24 eV, or 82%, and the meta-GGAs' by 0.23 to 0.29 eV. It had the right order in 39 of the 41 pairs of one lab's samples that differ by over 0.05 eV. Between two shapes of cell, for 120 donors and acceptors in r²SCAN, the dopant's effect on the Fermi level differed by a median of 0.006 eV (2% of its depth), and for one in ten by over 0.04 eV (9%). Its effect on the mass differed by under 4% of the mass for nine in ten."], "agreement": {"margin": 0.03, "all methods": {"on_each_pair's_order": {"agree": 1, "disagree": 0, "too_close_to_tell": 2}}, "r²SCAN against HSE06": {"on_each_pair's_order": {"agree": 1, "disagree": 0, "too_close_to_tell": 2}, "mean_difference": -0.00833, "mean_absolute_difference_as_percent_of_the_mean_size": 4.3}, "TASK against HSE06": {"on_each_pair's_order": {"agree": 1, "disagree": 0, "too_close_to_tell": 2}, "mean_difference": -0.0107, "mean_absolute_difference_as_percent_of_the_mean_size": 5.5}, "LAK against HSE06": {"on_each_pair's_order": {"agree": 1, "disagree": 0, "too_close_to_tell": 2}, "mean_difference": -0.016, "mean_absolute_difference_as_percent_of_the_mean_size": 8.3}}}, {"quantity": "the holes' optical mass, in free electron masses", "methods_and_checks": ["Plane-wave PAW calculations in VASP 6.6.1 (our patched build) of ordered supercells with the undoped lattice, on r²SCAN's structures (with rVV10 in a layered host), with no spin–orbit coupling. Our own script unfolds their bands onto the host's. The masses missed our check against measured plasma energies: for 10 pairs of host and dopant, HSE06's median error was 32%, and the meta-GGAs' 19 to 34%. In HSE06, Mo in In₂O₃ got no mass, and counts as a miss. P in Ge was within 1%, Sn in In₂O₃ about 10% too light, C in GaAs 45% too heavy, and Nb in SrTiO₃ 65% too light. Two labs' masses for Al in ZnO themselves differ by a factor of 1.8. Between two shapes of cell, for 120 donors and acceptors in r²SCAN, the dopant's effect on the Fermi level differed by a median of 0.006 eV (2% of its depth), and for one in ten by over 0.04 eV (9%). Its effect on the mass differed by under 4% of the mass for nine in ten."], "agreement": {"margin": 0.06, "all methods": {"on_each_pair's_order": {"agree": 2, "disagree": 0, "too_close_to_tell": 1}}, "r²SCAN against HSE06": {"on_each_pair's_order": {"agree": 2, "disagree": 0, "too_close_to_tell": 1}, "mean_difference": 0.0343, "mean_absolute_difference_as_percent_of_the_mean_size": 5.0}, "TASK against HSE06": {"on_each_pair's_order": {"agree": 2, "disagree": 0, "too_close_to_tell": 1}, "mean_difference": 0.0373, "mean_absolute_difference_as_percent_of_the_mean_size": 5.5}, "LAK against HSE06": {"on_each_pair's_order": {"agree": 2, "disagree": 0, "too_close_to_tell": 1}, "mean_difference": 0.0637, "mean_absolute_difference_as_percent_of_the_mean_size": 9.3}}}, {"quantity": "the holes' optical mass over that of the undoped host's rigid bands with as many, less one, in %", "methods_and_checks": ["Plane-wave PAW calculations in VASP 6.6.1 (our patched build) of ordered supercells with the undoped lattice, on r²SCAN's structures (with rVV10 in a layered host), with no spin–orbit coupling. Our own script unfolds their bands onto the host's. Between two shapes of cell, for 120 donors and acceptors in r²SCAN, the dopant's effect on the Fermi level differed by a median of 0.006 eV (2% of its depth), and for one in ten by over 0.04 eV (9%). Its effect on the mass differed by under 4% of the mass for nine in ten."], "agreement": {"margin": 8.0, "all methods": {"on_each_pair's_order": {"agree": 2, "disagree": 0, "too_close_to_tell": 1}}, "r²SCAN against HSE06": {"on_each_pair's_order": {"agree": 2, "disagree": 0, "too_close_to_tell": 1}, "mean_difference": 1.33, "mean_absolute_difference_as_percent_of_the_mean_size": null}, "TASK against HSE06": {"on_each_pair's_order": {"agree": 2, "disagree": 0, "too_close_to_tell": 1}, "mean_difference": 1.67, "mean_absolute_difference_as_percent_of_the_mean_size": null}, "LAK against HSE06": {"on_each_pair's_order": {"agree": 2, "disagree": 0, "too_close_to_tell": 1}, "mean_difference": 2.33, "mean_absolute_difference_as_percent_of_the_mean_size": null}}}, {"quantity": "the rise of the vertical absorption edge with holes, at the undoped lattice, in eV", "methods_and_checks": ["Plane-wave PAW calculations in VASP 6.6.1 (our patched build) of ordered supercells with the undoped lattice, on r²SCAN's structures (with rVV10 in a layered host), with no spin–orbit coupling. Our own script unfolds their bands onto the host's. None of these functionals has the carriers' dynamical screening, which narrows a real doped crystal's gap, and only the hybrid has part of their exchange. The rise of the absorption edge, or of the Fermi level over the valence edge, missed our check: for 10 donors in oxides and GaN, HSE06's was always above the measured one, by a median of 0.24 eV, or 82%, and the meta-GGAs' by 0.23 to 0.29 eV. It had the right order in 39 of the 41 pairs of one lab's samples that differ by over 0.05 eV."], "agreement": {"margin": 0.03, "all methods": {"on_each_pair's_order": {"agree": 3, "disagree": 0}}, "r²SCAN against HSE06": {"on_each_pair's_order": {"agree": 3, "disagree": 0}, "mean_difference": 0.0263, "mean_absolute_difference_as_percent_of_the_mean_size": 12.8}, "TASK against HSE06": {"on_each_pair's_order": {"agree": 3, "disagree": 0}, "mean_difference": -0.022, "mean_absolute_difference_as_percent_of_the_mean_size": 11.0}, "LAK against HSE06": {"on_each_pair's_order": {"agree": 3, "disagree": 0}, "mean_difference": -0.018, "mean_absolute_difference_as_percent_of_the_mean_size": 9.4}}}, {"quantity": "the lattice's mean linear strain over the dopants' density, in Å³", "methods_and_checks": [{"for": ["N", "P", "As", "Sb"], "about": "r²SCAN in VASP 6.6.1 (our patched build): the stress of an ordered supercell, relaxed at the undoped lattice, over the host's stiffness. Against measured lattices, for 17 dopants in Si, Ge, diamond, GaAs, GaSb and two oxides, the median error in the strain over the dopants' density was 0.25 Å³, or 9%, with every sign right, which passed our check. In those oxides, Nb's in SrTiO₃ was 1% too large, and Sn's in In₂O₃ 37% too small. It has no layered host."}, {"for": ["Cl", "Br", "I"], "about": "r²SCAN in VASP 6.6.1 (our patched build): the stress of an ordered supercell, relaxed at the undoped lattice, over the host's stiffness. Against measured lattices, for 17 dopants in Si, Ge, diamond, GaAs, GaSb and two oxides, the median error in the strain over the dopants' density was 0.25 Å³, or 9%, with every sign right, which passed our check. In those oxides, Nb's in SrTiO₃ was 1% too large, and Sn's in In₂O₃ 37% too small. It has no layered host. "}]}, {"quantity": "the scattering potential for holes, in eV Å³", "methods_and_checks": ["Plane-wave PAW calculations in VASP 6.6.1 (our patched build) of ordered supercells with the undoped lattice, on r²SCAN's structures (with rVV10 in a layered host), with no spin–orbit coupling. Our own script unfolds their bands onto the host's. The array folds host states near the valence edge onto each other, and the dopant's self-consistent potential mixes them. The scattering potential is the root-mean-square matrix element between those that first become nearly level, about 0.21 eV from the edge and 0.78 Å⁻¹ apart, times the cell's volume. Where a second band is nearly level at the same wavevector, the mean includes the element with it too, which may be zero by symmetry. In the Born approximation the rate of scattering between them goes as its square. It isn't a mobility, and says nothing of scattering between other states. It's left out where the dopant mixes them strongly with further levels. It hasn't been checked against measurements."], "agreement": {"margin": 10.0, "all methods": {"on_each_pair's_order": {"agree": 3, "disagree": 0}}, "r²SCAN against HSE06": {"on_each_pair's_order": {"agree": 3, "disagree": 0}, "mean_difference": -6.67, "mean_absolute_difference_as_percent_of_the_mean_size": 7.6}, "TASK against HSE06": {"on_each_pair's_order": {"agree": 3, "disagree": 0}, "mean_difference": -0.667, "mean_absolute_difference_as_percent_of_the_mean_size": 8.3}, "LAK against HSE06": {"on_each_pair's_order": {"agree": 3, "disagree": 0}, "mean_difference": -4.0, "mean_absolute_difference_as_percent_of_the_mean_size": 4.5}}}, {"quantity": "the Fermi level's depth into the conduction band, in eV", "methods_and_checks": ["Plane-wave PAW calculations in VASP 6.6.1 (our patched build) of ordered supercells with the undoped lattice, on r²SCAN's structures (with rVV10 in a layered host), with no spin–orbit coupling. Our own script unfolds their bands onto the host's. The rise of the absorption edge, or of the Fermi level over the valence edge, missed our check: for 10 donors in oxides and GaN, HSE06's was always above the measured one, by a median of 0.24 eV, or 82%, and the meta-GGAs' by 0.23 to 0.29 eV. It had the right order in 39 of the 41 pairs of one lab's samples that differ by over 0.05 eV. Between two shapes of cell, for 120 donors and acceptors in r²SCAN, the dopant's effect on the Fermi level differed by a median of 0.006 eV (2% of its depth), and for one in ten by over 0.04 eV (9%). Its effect on the mass differed by under 4% of the mass for nine in ten."], "agreement": {"margin": 0.03, "all methods": {"on_each_pair's_order": {"agree": 0, "disagree": 0, "too_close_to_tell": 3}}, "r²SCAN against HSE06": {"on_each_pair's_order": {"agree": 0, "disagree": 0, "too_close_to_tell": 3}, "mean_difference": -0.114, "mean_absolute_difference_as_percent_of_the_mean_size": 7.9}, "TASK against HSE06": {"on_each_pair's_order": {"agree": 0, "disagree": 0, "too_close_to_tell": 3}, "mean_difference": -0.238, "mean_absolute_difference_as_percent_of_the_mean_size": 16.5}, "LAK against HSE06": {"on_each_pair's_order": {"agree": 0, "disagree": 0, "too_close_to_tell": 3}, "mean_difference": -0.235, "mean_absolute_difference_as_percent_of_the_mean_size": 16.3}}}, {"quantity": "the electrons' optical mass, in free electron masses", "methods_and_checks": ["Plane-wave PAW calculations in VASP 6.6.1 (our patched build) of ordered supercells with the undoped lattice, on r²SCAN's structures (with rVV10 in a layered host), with no spin–orbit coupling. Our own script unfolds their bands onto the host's. The masses missed our check against measured plasma energies: for 10 pairs of host and dopant, HSE06's median error was 32%, and the meta-GGAs' 19 to 34%. In HSE06, Mo in In₂O₃ got no mass, and counts as a miss. P in Ge was within 1%, Sn in In₂O₃ about 10% too light, C in GaAs 45% too heavy, and Nb in SrTiO₃ 65% too light. Two labs' masses for Al in ZnO themselves differ by a factor of 1.8. Between two shapes of cell, for 120 donors and acceptors in r²SCAN, the dopant's effect on the Fermi level differed by a median of 0.006 eV (2% of its depth), and for one in ten by over 0.04 eV (9%). Its effect on the mass differed by under 4% of the mass for nine in ten."], "agreement": {"margin": 0.03, "all methods": {"on_each_pair's_order": {"agree": 0, "disagree": 0, "too_close_to_tell": 3}}, "r²SCAN against HSE06": {"on_each_pair's_order": {"agree": 0, "disagree": 0, "too_close_to_tell": 3}, "mean_difference": 0.0193, "mean_absolute_difference_as_percent_of_the_mean_size": 4.9}, "TASK against HSE06": {"on_each_pair's_order": {"agree": 0, "disagree": 0, "too_close_to_tell": 3}, "mean_difference": 0.037, "mean_absolute_difference_as_percent_of_the_mean_size": 9.4}, "LAK against HSE06": {"on_each_pair's_order": {"agree": 0, "disagree": 0, "too_close_to_tell": 3}, "mean_difference": 0.0233, "mean_absolute_difference_as_percent_of_the_mean_size": 5.9}}}, {"quantity": "the electrons' optical mass over that of the undoped host's rigid bands with as many, less one, in %", "methods_and_checks": ["Plane-wave PAW calculations in VASP 6.6.1 (our patched build) of ordered supercells with the undoped lattice, on r²SCAN's structures (with rVV10 in a layered host), with no spin–orbit coupling. Our own script unfolds their bands onto the host's. Between two shapes of cell, for 120 donors and acceptors in r²SCAN, the dopant's effect on the Fermi level differed by a median of 0.006 eV (2% of its depth), and for one in ten by over 0.04 eV (9%). Its effect on the mass differed by under 4% of the mass for nine in ten."], "agreement": {"margin": 8.0, "all methods": {"on_each_pair's_order": {"agree": 0, "disagree": 0, "too_close_to_tell": 3}}, "r²SCAN against HSE06": {"on_each_pair's_order": {"agree": 0, "disagree": 0, "too_close_to_tell": 3}, "mean_difference": 1.33, "mean_absolute_difference_as_percent_of_the_mean_size": null}, "TASK against HSE06": {"on_each_pair's_order": {"agree": 0, "disagree": 0, "too_close_to_tell": 3}, "mean_difference": 0.333, "mean_absolute_difference_as_percent_of_the_mean_size": null}, "LAK against HSE06": {"on_each_pair's_order": {"agree": 0, "disagree": 0, "too_close_to_tell": 3}, "mean_difference": 1.67, "mean_absolute_difference_as_percent_of_the_mean_size": null}}}, {"quantity": "the rise of the vertical absorption edge with electrons, at the undoped lattice, in eV", "methods_and_checks": ["Plane-wave PAW calculations in VASP 6.6.1 (our patched build) of ordered supercells with the undoped lattice, on r²SCAN's structures (with rVV10 in a layered host), with no spin–orbit coupling. Our own script unfolds their bands onto the host's. None of these functionals has the carriers' dynamical screening, which narrows a real doped crystal's gap, and only the hybrid has part of their exchange. The rise of the absorption edge, or of the Fermi level over the valence edge, missed our check: for 10 donors in oxides and GaN, HSE06's was always above the measured one, by a median of 0.24 eV, or 82%, and the meta-GGAs' by 0.23 to 0.29 eV. It had the right order in 39 of the 41 pairs of one lab's samples that differ by over 0.05 eV."], "agreement": {"margin": 0.03, "all methods": {"on_each_pair's_order": {"agree": 2, "disagree": 0, "too_close_to_tell": 1}}, "r²SCAN against HSE06": {"on_each_pair's_order": {"agree": 2, "disagree": 0, "too_close_to_tell": 1}, "mean_difference": -0.0333, "mean_absolute_difference_as_percent_of_the_mean_size": 2.2}, "TASK against HSE06": {"on_each_pair's_order": {"agree": 2, "disagree": 0, "too_close_to_tell": 1}, "mean_difference": -0.196, "mean_absolute_difference_as_percent_of_the_mean_size": 13.1}, "LAK against HSE06": {"on_each_pair's_order": {"agree": 2, "disagree": 0, "too_close_to_tell": 1}, "mean_difference": -0.164, "mean_absolute_difference_as_percent_of_the_mean_size": 11.0}}}, {"quantity": "the scattering potential for electrons, in eV Å³", "methods_and_checks": ["Plane-wave PAW calculations in VASP 6.6.1 (our patched build) of ordered supercells with the undoped lattice, on r²SCAN's structures (with rVV10 in a layered host), with no spin–orbit coupling. Our own script unfolds their bands onto the host's. The array folds host states near the conduction edge onto each other, and the dopant's self-consistent potential mixes them. The scattering potential is the root-mean-square matrix element between those that first become nearly level, about 1.25 eV from the edge and 1.11 Å⁻¹ apart, times the cell's volume. Where a second band is nearly level at the same wavevector, the mean includes the element with it too, which may be zero by symmetry. In the Born approximation the rate of scattering between them goes as its square. It isn't a mobility, and says nothing of scattering between other states. It's left out where the dopant mixes them strongly with further levels. It hasn't been checked against measurements."], "agreement": {"margin": 10.0, "all methods": {"on_each_pair's_order": {"agree": 1, "disagree": 0, "too_close_to_tell": 2}}, "r²SCAN against HSE06": {"on_each_pair's_order": {"agree": 2, "disagree": 0, "too_close_to_tell": 1}, "mean_difference": -1.0, "mean_absolute_difference_as_percent_of_the_mean_size": 10.8}, "TASK against HSE06": {"on_each_pair's_order": {"agree": 1, "disagree": 0, "too_close_to_tell": 2}, "mean_difference": -3.0, "mean_absolute_difference_as_percent_of_the_mean_size": 24.5}, "LAK against HSE06": {"on_each_pair's_order": {"agree": 2, "disagree": 0, "too_close_to_tell": 1}, "mean_difference": 2.0, "mean_absolute_difference_as_percent_of_the_mean_size": 5.9}}}]}